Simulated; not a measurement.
{"formula": "Gd3SbO7", "space_group": "Cmcm", "property": "lattice thermal conductivity", "of": {"temperature_K": 300}, "method": {"name": "the phonons' Boltzmann equation with three-phonon, four-phonon and isotope scattering but none by spins, and wave-like tunnelling between branches, on forces from r²SCAN", "program": "The DFT code, phono3py 4.13 and FourPhonon 1.3, with our own scripts for the force constants", "known_error": "In our test of r²SCAN near 300 K on 7 crystals with such strongly damped phonons, it was typically a factor of 1.4 from the measured value, and mostly too low. None of those was a metal or a magnet, or held hydrogen."}, "notes": ["The crystal is taken as perfectly ordered, and any mixing of its elements on one kind of site, as in a solid solution, would usually lower the conductivity, and greatly if their masses differ widely.", "The conductivity is a mean over directions, for the perfect lattice as it is at 0 K, whether or not that survives to this temperature.", "The force constants were fitted to the forces in 64 randomly displaced supercells, with Born charges found by perturbation theory with PBEsol, on the crystal as relaxed in that.", "The strongest bonds set the cubic forces' share, which says little of a loosely held atom.", "The carriers' medians are weighted by the heat that each mode carries, and that of the free path needn't be the product of the other two. These medians follow whichever modes still carry the heat, so more scattering can raise them.", "Branches are counted from the lowest at each wavevector.", "The phonons' mesh has 250 wavevectors, and a listed mode's share of the heat is that of all its equivalent wavevectors together. The modes nearest Γ also stand for the longer waves that the mesh misses, so their shares, and those of the lowest frequencies, depend on the mesh. The four-phonon rates are sampled at random, so the lifetime and share of a mode that is scattered mostly that way can be far off.", "Tunnelling between branches is in the conductivity, and is left out of the shares of the heat and of the medians.", "An element's sites are numbered in the order in which the structure lists them.", "The heat capacity and the diffusivity too are the vibrations' alone.", "Wavevectors q are in the reciprocal axes of the conventional cell. After ≡ comes the shortest equivalent one.", "The values leave out spin–orbit coupling.", "The remaining notes are on the crystal's structure and ground state.", "The gap in r²SCAN is typically 20 to 30% too narrow, by our tests.", "r²SCAN can choose the wrong magnetic order, or give one to a crystal that really has none."], "caution": "Some of these results are doubtful; see the notes after them.", "values": {"conductivity_W_per_m_K": 2.0, "conductivity_by_axis_W_per_m_K": {"a": 1.8, "b": 1.6, "c": 2.7}, "isotopically_pure_conductivity_W_per_m_K": 2.0, "conductivity_in_100_nm_grains_W_per_m_K": 1.7, "conductivity_by_axis_within_one_100_nm_grain_W_per_m_K": {"a": 1.4, "b": 1.4, "c": 2.2}, "frequency_below_which_heat_is_carried_in_100_nm_grains_cm-1": {"50%": 95, "90%": 423}, "percent_of_heat_by_the_lowest_three_branches_in_100_nm_grains": 29, "lattice_thermal_diffusivity_mm2_per_s": 0.84, "isochoric_heat_capacity_MJ_per_m3_K": 2.41, "heat_carriers": {"median_free_path_nm": 9.6, "median_speed_km_per_s": 3.0, "median_lifetime_ps": 3.2, "percent_of_heat_capacity_that_carries_half_the_heat": 0.53}, "frequency_below_which_heat_is_carried_cm-1": {"50%": 66, "90%": 379}, "percent_of_heat_by_frequency_cm-1": {"0 to 100": 62, "100 to 200": 15, "200 to 300": 7, "300 to 400": 7, "400 to 500": 3, "500 to 600": 2, "over 600": 4}, "percent_of_heat_by_branch": {"1": 4, "2": 22, "3": 9, "4": 3, "5": 22, "6": 1, "7 to 66": 39}, "modes_that_carry_the_most_heat": [{"branch": 5, "at": "q = (0, 0, 1/5)", "equivalent_wavevectors": 2, "frequency_cm-1": 53, "speed_km_per_s": 5.8, "lifetime_ps": 25, "percent_of_heat": 12.6}, {"branch": 2, "at": "q = (1/5, 0, 0)", "equivalent_wavevectors": 2, "frequency_cm-1": 30, "speed_km_per_s": 3.1, "lifetime_ps": 52, "percent_of_heat": 7.8}, {"branch": 2, "at": "q = (1/5, 1/5, 0)", "equivalent_wavevectors": 4, "frequency_cm-1": 37, "speed_km_per_s": 3.1, "lifetime_ps": 25, "percent_of_heat": 5.7}, {"branch": 5, "at": "q = (0, 1/5, 1/5)", "equivalent_wavevectors": 4, "frequency_cm-1": 66, "speed_km_per_s": 5.7, "lifetime_ps": 4.4, "percent_of_heat": 3.4}, {"branch": 3, "at": "q = (0, 2/5, 1/5)", "equivalent_wavevectors": 4, "frequency_cm-1": 48, "speed_km_per_s": 2.9, "lifetime_ps": 16, "percent_of_heat": 2.3}, {"branch": 2, "at": "q = (0, 1/5, 0)", "equivalent_wavevectors": 2, "frequency_cm-1": 23, "speed_km_per_s": 3.5, "lifetime_ps": 19, "percent_of_heat": 2.2}, {"branch": 2, "at": "q = (0, 0, 1/5)", "equivalent_wavevectors": 2, "frequency_cm-1": 32, "speed_km_per_s": 3.5, "lifetime_ps": 12, "percent_of_heat": 2.2}, {"branch": 2, "at": "q = (1/5, 1/5, 1/5)", "equivalent_wavevectors": 8, "frequency_cm-1": 45, "speed_km_per_s": 2.9, "lifetime_ps": 5.9, "percent_of_heat": 2.1}], "heat_capacity_weighted_anharmonic_linewidth_percent_of_frequency": 7.1, "cubic_forces_at_classical_thermal_displacements_percent_of_harmonic": 14, "four_phonon_percent_of_heat_carrying_phonons_scattering": 23, "tunnelling_percent_of_conductivity": 26}, "structure": {"cell": {"a": 7.505, "b": 10.64, "c": 7.556}, "sites": [["Gd", "4a", 0, 0, 0], ["Gd", "8g", 0.2343, 0.2659, 0.25], ["Sb", "4b", 0, 0.5, 0], ["O", "4c", 0, 0.1364, 0.25], ["O", "4c", 0, 0.4351, 0.25], ["O", "4c", 0, 0.8706, 0.25], ["O", "16h", 0.1939, 0.3765, 0.5296]], "relaxed_in": "r²SCAN", "starting_structure": "a calculated one from the Materials Project"}, "ground_state": {"method": "r²SCAN", "program": "dft", "energy_above_hull_meV_per_atom": 0, "magnetic_order": "antiferromagnetic", "kind_of_order_is_decided_in_this_method": false}, "notes_on_the_results": {"notes": ["The forces are those of the antiferromagnetic state that was calculated, at 0 K. Its spins then have less symmetry than the crystal, so the fit averages the force constants over their domains, and misses the harmonic forces by 0.2%. Heat that the spins carry is left out, and so is their scattering of phonons. That scattering would lower the lattice's part, above all where the spins are disordered. In our test at 300 K, MnF₂, MnO and MnTe, and NiO and Fe₂O₃ with a U, came out at 0.7 to 1.4 times their measured conductivities, but Cr₂O₃ at 3.4 times.", "The conductivity would be 53% higher without four-phonon scattering, and unchanged in the relaxation-time approximation. The rise without four-phonon scattering is more than those collisions' share suggests, partly since it rests on modes with little other scattering, which are sampled coarsely.", "Our own correction for the longest sound waves, which phono3py's mesh samples poorly, gives 14% of the conductivity.", "The grains' walls are taken to scatter every phonon. The conductivity in grains includes 0.52 W/(m K) of tunnelling, which was calculated again with the walls' scattering added to the modes' widths. The values by axis within one grain include tunnelling.", "Tunnelling isn't calculated again for the mean values without four-phonon scattering and with one isotope of each element, but is held at 0.52 W/(m K).", "By the fitted force constants, the lowest optical mode at Γ is 39 cm⁻¹, moving the atoms mostly along a, with 95% of its kinetic energy on Gd (86% on Gd1); and the lowest mode of the waves that double the cell, at the zone-boundary point q = (1, 0, 0) ≡ (0, 1, 0), is 33 cm⁻¹, moving the atoms mostly along a, with 95% of its kinetic energy on Gd (90% on Gd1). Under 40 cm⁻¹ the fit can be off by tens of cm⁻¹, and can hide a weak instability. A mode can be low because its atoms are heavy, so these shares needn't show which atom is held most loosely.", "At 300 K its phonons are strongly damped. Heat then also shifts their frequencies, which is left out, and can change the value by a third or more.", "A separate calculation of its harmonic spectrum, by frozen waves, found no imaginary mode at its own wavevectors.", "The remaining notes are on the crystal's structure and ground state.", "The magnetic order is undecided, since the lowest states are too close to rank with confidence."]}, "run_times": {"this_property": ["Drawing of randomly displaced supercells: 3 s on 4 vCPUs (AMD EPYC).", "r²SCAN single point, 20 runs (spin-polarised): from 22 s (66 atoms, 4 k-points) to 2.9 min (110 atoms, 4 k-points) on 16 vCPUs, summing to 16 min.", "r²SCAN single point, 2 runs (2×2×2 k-mesh, spin-polarised): 3 s (66 atoms) and 4 s (88 atoms) on one H100 GPU.", "r²SCAN single point, 46 runs (spin-polarised): from 39 s (66 atoms, 4 k-points) to 11 min (110 atoms, 2×2×2 k-mesh) on 4 vCPUs, summing to 2.2 h.", "PBEsol single point, 2 runs (22 atoms, spin-polarised): 24 s (36 k-points) and 78 s (128 k-points) on 4 vCPUs (Intel Xeon 6975P-C).", "PBEsol relaxation (22 atoms, 36 k-points, spin-polarised, 6 steps): 36 s on 4 vCPUs (AMD EPYC 9R45).", "PBEsol single point with band energies (22 atoms, 128 k-points, bands at 74 k-points, spin-polarised): 5 s on one H100 GPU.", "PBEsol single point with band energies (22 atoms, 128 k-points, bands at 10 k-points, spin-polarised): 94 s on 4 vCPUs (Intel Xeon 6975P-C).", "PBEsol DFPT permittivity and Born charges with their ground state (22 atoms, 60 k-points, 160-point k-mesh for the field's response in a reduced basis, spin-polarised): 3.2 min on one H100 GPU.", "phono3py and FourPhonon, phonon Boltzmann transport with three-phonon scattering and randomly sampled four-phonon processes, after a fit of force constants to given forces (22 atoms, 250 three-phonon q-points): 5.4 min on 16 vCPUs (AMD EPYC).", "Together these used 15 vCPU-hours and 3.4 min of an H100."]}}